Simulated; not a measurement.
{"material": "amorphous Hf₃₅Ti₃₅Zr₃₀ oxide", "nominal_atomic_percent": {"Hf": 11.67, "O": 66.67, "Ti": 11.67, "Zr": 10.0}, "how_its_cells_were_made": "The learned potential PET-MAD-S 1.6 cooled 6 melts of about 101 atoms (starting temperature 4100 to 4500 K) at 91 to 98 K/ps, with its pressure corrected to DFT's, to 45% of their starting temperature, and then to 300 K in a few ps. VASP, in r²SCAN+rVV10 without spin, then relaxed each glass's atoms and volume at 0 K. Springs kept the hot anions from pairing. So fast a quench leaves more disorder than a real glass has, and the composition may really crystallise or unmix.", "cell": "Number 4 of 6. One cell's values scatter about the glass's.", "atoms_in_the_cell": {"Hf": 11, "O": 64, "Ti": 11, "Zr": 10}, "structure": {"method": "A learned potential's quench, last relaxed in r²SCAN+rVV10 by our DFT code.", "cubic_cell_side_angstrom": 10.657, "positions_angstrom": {"Hf": [[0.2, 10.6, 5.58], [0.86, 8.09, 2.56], [6.82, 6.23, 10.42], [4.13, 9.99, 0.8], [1.44, 1.72, 0.39], [7.0, 6.18, 7.3], [3.4, 2.58, 3.25], [0.32, 7.19, 7.3], [9.46, 5.48, 2.82], [2.24, 9.89, 8.23], [3.05, 2.17, 6.77]], "O": [[7.31, 2.01, 1.24], [5.66, 5.36, 5.91], [2.57, 7.0, 0.51], [4.32, 7.91, 7.33], [6.37, 4.21, 3.91], [2.76, 9.11, 2.22], [3.47, 9.6, 5.25], [4.65, 7.33, 4.3], [0.36, 5.6, 8.68], [4.27, 2.22, 5.14], [7.67, 4.2, 6.9], [2.18, 6.65, 3.21], [9.96, 8.03, 9.0], [5.18, 8.68, 2.13], [6.75, 7.57, 5.79], [9.31, 0.37, 7.0], [1.35, 0.93, 7.01], [1.81, 2.94, 2.04], [10.06, 7.3, 3.76], [3.25, 4.36, 4.1], [7.33, 10.36, 3.19], [6.12, 10.59, 0.84], [10.31, 3.16, 7.55], [7.75, 8.14, 0.56], [1.88, 7.8, 8.69], [8.34, 2.5, 9.17], [8.9, 0.25, 9.98], [0.27, 8.7, 0.8], [3.88, 0.4, 7.62], [4.33, 0.47, 2.99], [0.09, 6.19, 1.45], [2.98, 5.13, 9.2], [7.3, 7.74, 3.37], [1.07, 0.25, 9.5], [4.78, 3.23, 7.34], [9.67, 1.3, 4.55], [2.82, 2.65, 8.92], [0.86, 9.1, 6.83], [8.14, 5.77, 4.38], [5.44, 5.76, 2.41], [6.9, 1.65, 6.72], [9.08, 6.87, 6.6], [3.64, 9.28, 9.69], [6.79, 1.83, 4.15], [6.76, 10.32, 8.87], [0.46, 2.97, 9.84], [1.97, 3.83, 6.74], [6.08, 10.04, 6.12], [8.96, 3.51, 2.58], [1.49, 6.38, 5.96], [5.48, 5.64, 8.66], [7.01, 7.65, 8.74], [5.04, 7.13, 0.15], [0.02, 1.15, 1.61], [3.27, 1.03, 0.65], [9.07, 9.39, 5.14], [5.96, 4.34, 0.11], [1.91, 1.28, 4.22], [5.72, 1.86, 9.34], [5.09, 2.72, 2.2], [7.94, 5.57, 1.39], [0.33, 4.45, 3.89], [8.22, 5.48, 9.1], [0.97, 9.56, 3.98]], "Ti": [[6.12, 1.09, 2.54], [1.44, 4.03, 8.49], [1.82, 5.36, 4.51], [4.95, 8.48, 5.78], [7.21, 1.22, 10.21], [2.79, 10.26, 3.79], [8.58, 7.61, 4.93], [6.17, 6.1, 4.22], [6.96, 8.91, 2.1], [8.84, 3.97, 8.25], [5.76, 0.55, 7.68]], "Zr": [[10.13, 1.32, 8.56], [6.83, 3.92, 1.95], [3.81, 7.06, 9.22], [10.58, 2.41, 3.1], [6.04, 3.29, 5.67], [8.32, 8.98, 9.49], [3.97, 7.01, 2.13], [0.66, 7.07, 10.39], [4.63, 3.75, 9.24], [7.8, 0.41, 5.26]]}}, "density": {"method": "The volume that VASP's r²SCAN+rVV10 gave after the learned potential's quench.", "known_error": "It was 4% from the measured density (root mean square) in 45 oxide glasses and dense films.", "g_per_cm3": 6.07}, "thermal_conductivity": {"method": "Calculated by the harmonic theory of Allen and Feldman, in r²SCAN+rVV10 without spin, by our plane-wave PAW DFT code. That relaxed the cell's atoms again at its volume, to 0.003 eV/Å, and found its force constants by perturbation theory, at 500 eV and Γ. They were interpolated to 4×4×4 wavevectors, with the long-ranged forces of the Born charges. A mode's diffusivity sums its couplings to the others by the heat flux, and we gave that sum's delta function a Gaussian's standard deviation of 1.2 meV, which is four spacings of the lower half of the modes. The modes have Bose–Einstein statistics, and the structure is frozen at every temperature. Anharmonicity, the long free paths of sound waves, any electrons' heat and a film's interfaces are left out.", "known_error": "It usually reads low, and it failed its check on films. For about 55 bulk oxide glasses at room temperature, it gave a median 0.8 of the measured value, and 0.65 to 1.1 for eight in ten. About a quarter of those were measured as diffusivities, which we multiplied by our own heat capacities. For 19 oxide and nitride films the median was 0.8 too, but that range was 0.5 to 1.6, and it predicted the changes between one laboratory's films no better than assuming none. In–Zn and In–Ga–Zn oxides read 0.45 to 0.75, and no oxide of Hf or Zr could be checked. Other temperatures are nearly unchecked, and the cold values can be much lower still, as Si₃N₄'s was at 100 K.", "at_300_k_w_per_m_k": 0.868, "along_x_y_and_z_at_300_k_w_per_m_k": [0.862, 0.865, 0.878], "by_temperature_w_per_m_k": {"100 K": 0.39, "150 K": 0.566, "200 K": 0.699, "250 K": 0.797, "300 K": 0.868, "400 K": 0.958, "500 K": 1.01, "600 K": 1.04}}, "dielectric_response": {"method": "Perturbation theory in r²SCAN+rVV10 by our DFT code, on a shifted 2×2×2 mesh, with the ions' part from the harmonic modes at Γ. One soft mode can dominate that part in a cell.", "known_error": "These weren't themselves checked against measurements. In 356 oxide cells both constants were a median 2% above those of a method in VASP, whose static constant erred by about 25% against measured oxides. That one was 1.6 to 1.8 times too high for five of nine films with much La or Zr, and only 0.4 to 0.6 of the four highest measured constants, those of Nb₂O₅, SrTa₂O₆, LaLuO₃ and a bismuth borate.", "electronic_dielectric_constant": 4.6, "static_dielectric_constant": 19.0, "mean_born_charges_e": {"Hf": 5.03, "O": -2.52, "Ti": 4.8, "Zr": 5.3}}, "run_times": ["r²SCAN+rVV10 relaxation, perturbation theory with a field and Allen–Feldman sums in our DFT code (96 atoms): 746 s on 16 vCPUs (AMD EPYC)."]}